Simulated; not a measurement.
{"formula": "K2SO4", "space_group": "Pnma", "property": "electric field gradients and quadrupole couplings", "method": {"name": "r²SCAN", "program": "dft", "known_error": "In our tests on 74 crystals, 83 quadrupole couplings of various elements lay typically 10% from the measured ones, and within 25% four times in five, though small ones can be far off."}, "notes": ["The gradients are for atoms at rest. Vzz is the tensor's principal value of largest size. A coupling is the size of eQVzz/h, for the isotope's tabulated quadrupole moment Q (Stone, IAEA, INDC(NDS)-0833, 2021). A site's number counts its element's sites in the structure's order.", "The remaining notes are on the crystal's structure and ground state.", "The gap in r²SCAN is typically 20 to 30% too narrow, by our tests."], "caution": "The crystal's structure or ground state is in some doubt; see the notes after the results.", "values": {"sites": {"K1": {"Vzz_1e21_V_per_m2": -1.03, "asymmetry": 0.8, "Vzz_axis": "along a", "isotope": "39K", "quadrupole_coupling_size_MHz": 1.5, "highest_NQR_line_MHz": 0.828}, "K2": {"Vzz_1e21_V_per_m2": 0.74, "asymmetry": 0.16, "Vzz_axis": "at 63° to its shortest bond (to O)", "isotope": "39K", "quadrupole_coupling_size_MHz": 1.08, "highest_NQR_line_MHz": 0.543}, "S": {"Vzz_1e21_V_per_m2": -0.47, "asymmetry": 0.47, "isotope": "33S", "quadrupole_coupling_size_MHz": 0.786, "highest_NQR_line_MHz": 0.407}, "O1": {"Vzz_1e21_V_per_m2": 13.2, "asymmetry": 0.01, "isotope": "17O", "quadrupole_coupling_size_MHz": 8.19, "highest_NQR_line_MHz": 2.46}, "O2": {"Vzz_1e21_V_per_m2": 13.1, "asymmetry": 0.04, "isotope": "17O", "quadrupole_coupling_size_MHz": 8.14, "highest_NQR_line_MHz": 2.44}, "O3": {"Vzz_1e21_V_per_m2": 13.1, "asymmetry": 0.03, "isotope": "17O", "quadrupole_coupling_size_MHz": 8.1, "highest_NQR_line_MHz": 2.43}}}, "structure": {"cell": {"a": 7.459, "b": 5.74, "c": 10.038}, "sites": [["K", "4c", 0.0115, 0.25, 0.2013], ["K", "4c", 0.3295, 0.25, 0.9105], ["S", "4c", 0.2672, 0.25, 0.58], ["O", "4c", 0.2013, 0.25, 0.4399], ["O", "4c", 0.4652, 0.25, 0.5834], ["O", "8d", 0.1976, 0.0388, 0.6482]], "relaxed_in": "r²SCAN", "starting_structure": "a measured one from the Crystallography Open Database"}, "measured": ["The measured quadrupole coupling of its S atoms is 0.959 MHz, for ³³S, by solid-state NMR (quoted by Gerothanassis and Kridvin, Molecules, 2024).", "The measured asymmetry of the field gradient of its S atoms is 0.42, by solid-state NMR (quoted by Gerothanassis and Kridvin, Molecules, 2024)."], "ground_state": {"method": "r²SCAN", "program": "dft", "energy_above_hull_meV_per_atom": 0, "magnetic_order": "none"}, "notes_on_the_results": {"notes": ["The remaining notes are on the crystal's structure and ground state.", "Learned potentials relaxed some other structures of this formula and put them higher, and DFT didn't calculate them, so one may still be lower."]}, "run_times": {"this_property": ["r²SCAN single point with electric field gradients (28 atoms, 90 k-points): 8 s on 16 vCPUs (AMD EPYC)."]}}